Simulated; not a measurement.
{"formula": "Bi2Ge2S5", "space_group": "P-3m1", "property": "point defect", "of": {"defect": "S vacancy", "site": ["S", "1a", 0, 0, 0]}, "method": {"name": "HSE06 supercell at one k-point, with the atoms held where r²SCAN+rVV10 left them after a search in PBEsol, and corrected for its size", "program": "VASP 6.6.1, with our DFT code for the band gap and the permittivities, and pydefect 0.10.1 for the correction", "known_error": "Seven anion vacancies' levels were 0.5 eV from measured ones on average."}, "notes": ["A shallow level's depth isn't the hybrid's own, since the model takes its mass and permittivity from the study in r²SCAN.", "The remaining notes are on the crystal's structure and ground state.", "The ground state's two gaps alone don't show whether spin–orbit coupling has inverted the bands.", "Without spin–orbit coupling, the gap in r²SCAN+rVV10 of a compound of Pb, Bi or Po can be far wider than the real one, as it is in PbTe and Bi₂Te₃.", "With spin–orbit coupling a gap in r²SCAN+rVV10 is usually too narrow, unless the bands are inverted, so it needn't be nearer the real one than the gap without."], "caution": "Some of these results are doubtful; see the notes after them.", "values": {"host_band_gap_eV": 0.98, "stable_charges": [2, 1, 0], "further_charges_may_be_stable": true, "transition_levels": [{"charges": "+2/+1", "above_valence_band_eV": 0.98, "below_conduction_band_eV": 0.0, "kind": "shallow donor"}, {"charges": "+1/0", "above_valence_band_eV": 0.98, "below_conduction_band_eV": 0.0, "kind": "shallow donor"}]}, "structure": {"cell": {"a": 3.925, "c": 15.657}, "sites": [["Bi", "2c", 0, 0, 0.3154], ["Ge", "2d", "1/3", "2/3", 0.0971], ["S", "1a", 0, 0, 0], ["S", "2d", "1/3", "2/3", 0.4099], ["S", "2d", "1/3", "2/3", 0.8074]], "relaxed_in": "r²SCAN+rVV10", "starting_structure": "a calculated one, made by putting other elements into a structure from the Materials Project or the Crystallography Open Database and relaxing it with the learned potential PET-OMat"}, "ground_state": {"method": "r²SCAN+rVV10", "program": "our DFT code", "energy_above_hull_meV_per_atom": 85, "magnetic_order": "none"}, "notes_on_the_results": {"notes": ["By its imaginary polar vibration the perfect crystal would distort at 0 K, and these numbers are for the undistorted form.", "Charges from +2 to 0 were calculated, in a supercell of 63 atoms whose images lie 10.4 Å apart. There, at one mean-value k-point, away from Γ, VASP relaxed nine defect structures with PBEsol, and then, with r²SCAN+rVV10, the best at each charge that the defect held. A relaxation stops, often at its first step in the second functional, once it is predicted to gain under 4 meV more in the first or 8 meV in the second, and that gain is counted. One that runs out of steps may have up to 50 meV left. The size correction (after Kumagai and Oba) uses a static permittivity taken as 18 to over 200 by axis. In our DFT code's perturbation theory with r²SCAN a polar vibration is imaginary, at 100i cm⁻¹, so the crystal has no static permittivity of its own, and that vibration is taken as real and very soft. Of three sites it is on the one that is lowest at a charge of +2, by 0.16 and 0.22 eV in PBEsol. Its other charges were started only there, and on another site its levels may differ.", "VASP then ran HSE06 on two of the defect's structures and on the perfect cell, with the atoms held. Those are the states that were stable in r²SCAN or might become so, and the hybrid hasn't tested any other charge. The valence-band top is the perfect cell's highest level, moved by r²SCAN's step from its k-point to the true top, and the gap of 1.0 eV is HSE06's by our DFT code. These values leave out spin–orbit coupling, which narrows the ground state's gap by 0.34 eV.", "As the Fermi level rises through the gap, the defect's charge goes from +2 to +1, then 0. (+2/+1) is shallow: no deeper state of its electron was found, and a hydrogen-like model with a calculated band mass of 0.25 free-electron masses binds it by under 0.01 eV. (+1/0) is shallow: no deeper state of its electron was found, and a hydrogen-like model with a calculated band mass of 0.25 free-electron masses binds it by under 0.01 eV. No negative state was found to be stable in the gap.", "Counting from the valence-band top, the study from r²SCAN+rVV10's energies, in the same gap, has (+2/+1) shallow, under 0.01 eV from the conduction-band bottom by a hydrogen-like model; (+1/0) shallow, under 0.01 eV from the conduction-band bottom by a hydrogen-like model.", "At a charge of +2, its 6 nearest Ge (at first 2.73 Å away) move about 0.05 Å outwards.", "In HSE06 some of the charge is in a band at a charge of +1, so that state is left out.", "No run was made at a negative charge, since the search stops where PBEsol shows no level of the defect's own for more electrons, so such a state isn't ruled out.", "These further numbers aren't settled. A state at a charge of +1 isn't counted, since some of the charge is in a band. If it is counted, then by HSE06's own states, at +2 and +1, (+2/+1) lies 0.96 eV inside the conduction band. The energy of so spread an electron depends on the cell. At its one k-point, the perfect crystal's lowest empty level lies 0.54 eV above the conduction-band bottom, and the electron gains up to 0.09 eV by exchange with itself."]}, "run_times": {"this_property": ["Our DFT code, r²SCAN single point (9 atoms, 72 k-points): 7 s on 4 vCPUs (Intel Xeon Platinum 8375C).", "Our DFT code, r²SCAN single point (9 atoms, 225 k-points): 8 s on 4 vCPUs (AMD EPYC).", "Our DFT code, r²SCAN single point with band energies, 4 runs (9 atoms, 144 k-points): from 4 s (bands at 4 k-points) to 16 s (bands at 96 k-points) on 4 vCPUs (AMD EPYC), summing to 36 s.", "Our DFT code, HSE06 single point with band energies (9 atoms, 98 k-points, bands at 3 k-points): 64 s on 16 vCPUs (AMD EPYC).", "Our DFT code, r²SCAN DFPT Γ-point phonons, permittivity and Born charges with their ground state (9 atoms, 144 k-points, 972-point k-mesh for the density and further k-points of its own for the field's response): 3.7 min on 4 vCPUs (AMD EPYC 9R45).", "pydefect, finite-size charge corrections, 9 runs: 2 to 5 s each on 4 vCPUs, summing to 33 s.", "Its runs, timed or not, include those on the perfect crystal, and the semilocal search for the defect's structures."]}}